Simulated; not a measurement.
{"formula": "LaCuSnS3", "space_group": "P2_1/m", "property": "relaxed structure and formation energy", "method": {"name": "r²SCAN", "program": "dft", "known_error": "On compounds other than oxides and halides in our tests, it missed measured formation enthalpies by 0.06 eV per atom and volumes by 1.6% on average. Its competing phases and elements may have used any of our builds. Put on one zero, their energies agreed within 0.13 meV per atom in nine of ten, but about one magnetic run in fifty ended in another state."}, "notes": ["A learned potential took the relaxation's first steps, and DFT finished it. No distortion of lower symmetry was looked for, except any that an order of spins or orbitals brings, so the crystal may be unstable against one.", "The values with spin–orbit coupling rest on a further run, with no atom moved. All the others leave it out.", "The hull is built from a list of measured and predicted phases of these elements, in the same method. Most of those were relaxed by a learned potential and then loosely by DFT, which in a few left the potential's cell as it was.", "In our tests the cohesive energies of 22 transition metals missed by 0.4 eV per atom on average, and a compound carries its elements' errors in proportion.", "A label such as S1 counts that element's sites, in the structure's order.", "Our list of phases has no other structure of this formula, so none was compared.", "r²SCAN puts Cu's and Ag's filled d levels too high, so such a compound's gap is typically 0.6 to 1.1 eV too narrow, and can close."], "values": {"formation_energy_eV_per_atom": -1.227, "energy_above_hull_meV_per_atom": 76, "cohesive_energy_eV_per_atom": 4.55, "band_gap_eV": 1.27, "gap_is_direct": true, "least_direct_gap_eV": 1.27, "density_g_per_cm3": 4.82, "volume_Å3_per_atom": 23.95, "magnetic_order": "none", "formation_energy_with_spin_orbit_eV_per_atom": -1.223, "band_gap_with_spin_orbit_eV": 1.26, "least_direct_gap_with_spin_orbit_eV": 1.26, "dimensions_of_bonding": 3, "is_polar": false, "nearest_neighbours_Å": {"Cu–S": 2.36, "Sn–S": 2.58, "La–S": 2.92}, "neighbours": {"La": "7 S at 2.92 to 3.08 Å, 3 Cu (1 at 3.21 and 2 at 3.38 Å) and 2 La at 3.90 Å", "Cu": "4 S (1 at 2.36, 2 at 2.37 and 1 at 2.38 Å), 2 Cu at 2.77 Å and 3 La (1 at 3.21 and 2 at 3.38 Å) [CuS₄ tetrahedron, angles 101 to 113°]", "Sn": "6 S (1 at 2.58, 4 at 2.90 to 2.96 and 1 at 3.32 Å)", "S1": "3 Cu (2 at 2.37 and 1 at 2.38 Å), 2 La at 2.92 Å and 1 Sn at 3.32 Å", "S2": "1 Cu at 2.36 Å, 2 Sn at 2.90 Å and 3 La (2 at 3.00 and 1 at 3.08 Å)", "S3": "3 Sn (1 at 2.58 and 2 at 2.96 Å) and 2 La at 2.95 Å"}, "shortest_distances_of_other_pairs_Å": {"Cu–Sn": 3.62, "Sn–Sn": 3.9}, "lowest_mixture_of_other_formulas": [{"formula": "La3CuSnS7", "space_group": "P6_3", "share_of_atoms": 0.667, "formation_energy_eV_per_atom": -1.792, "structure_is_from": "the Materials Project"}, {"formula": "SnS", "space_group": "Pnma", "share_of_atoms": 0.222, "formation_energy_eV_per_atom": -0.488, "structure_is_from": "the Materials Project"}, {"formula": "Cu", "share_of_atoms": 0.111}], "energy_above_that_mixture_meV_per_atom": 76}, "structure": {"cell": {"a": 8.588, "b": 3.905, "c": 8.591, "beta": 94}, "sites": [["La", "2e", 0.2141, 0.25, 0.1444], ["Cu", "2e", 0.5792, 0.25, 0.0881], ["Sn", "2e", 0.1758, 0.25, 0.6376], ["S", "2e", 0.533, 0.25, 0.8117], ["S", "2e", 0.8541, 0.25, 0.1165], ["S", "2e", 0.8744, 0.25, 0.6199]], "relaxed_in": "r²SCAN", "before_relaxation": {"source": "a calculated one from the Alexandria database", "space_group": "P2_1/m", "cell": {"a": 8.576, "b": 3.914, "c": 8.621, "beta": 95.86}, "sites": [["La", "2e", 0.2173, 0.25, 0.1486], ["Cu", "2e", 0.5805, 0.25, 0.0852], ["Sn", "2e", 0.1721, 0.25, 0.6428], ["S", "2e", 0.5264, 0.25, 0.8072], ["S", "2e", 0.8582, 0.25, 0.1098], ["S", "2e", 0.8623, 0.25, 0.6153]]}}, "notes_on_the_results": {"notes": ["Through its 7 S, La shares faces with 2 La, edges with 2 La, 3 Cu and 4 Sn, and corners with 3 Cu and 6 Sn. Through its 4 S, Cu shares edges with 3 La, 2 Cu and 2 Sn, and corners with 3 La, 2 Cu (Cu–S–Cu 111°) and 1 Sn. Through its 6 S, Sn shares edges with 4 La, 2 Cu and 4 Sn, and corners with 6 La and 1 Cu.", "The formation energy is relative to double hcp La, fcc Cu, grey Sn and orthorhombic S₈.", "No moments survive from a start with parallel spins.", "The band gap is direct, at Γ. The conduction bands are as low at a point near k = (0.2, 0, −0.11), to within 0.01 eV. Here k is in the reciprocal axes of the conventional cell."]}, "run_times": {"relaxation_and_ground_state": ["The learned potential PET-MAD, first guess at the structure, which DFT may not use (12 atoms): 13 s on 4 vCPUs (AMD EPYC).", "r²SCAN single point, 2 runs (12 atoms): 9 s (24 k-points) and 15 s (36 k-points, spin-polarised) on 4 vCPUs (AMD EPYC).", "r²SCAN relaxation (12 atoms, 36 k-points, 8 steps): 32 s on 4 vCPUs (AMD EPYC).", "r²SCAN relaxation (12 atoms, 150 k-points, 2 steps): 13 s on 16 vCPUs (AMD EPYC).", "r²SCAN single point with band energies (12 atoms, 36 k-points, bands at 81 k-points): 10 s on 16 vCPUs (AMD EPYC).", "r²SCAN single point with band energies, 3 runs (12 atoms, 36 k-points): from 10 s (bands at 6 k-points) to 11 s (bands at 10 k-points) on 4 vCPUs (AMD EPYC), summing to 32 s.", "r²SCAN+SOC single point with band energies (12 atoms, 24 k-points, bands at 12 k-points): 11 s on 16 vCPUs (AMD EPYC).", "Together these used 16 vCPU-minutes."]}}